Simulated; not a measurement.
{"material": "an amorphous solid of 20.0% Li₂O, 80.0% GeO₂ by moles", "nominal_atomic_percent": {"Ge": 26.67, "Li": 13.33, "O": 60.0}, "how_its_cells_were_made": "The learned potential PET-MAD-S 1.6 cooled 6 melts of about 100 atoms (starting temperature 3500 to 3900 K) at 95 to 110 K/ps, with its pressure corrected to DFT's, to 45% of their starting temperature, and then to 300 K in a few ps. VASP, in r²SCAN+rVV10 without spin, then relaxed each glass's atoms and volume at 0 K. Springs kept the hot anions from pairing. So fast a quench leaves more disorder than a real glass has, and the composition may really crystallise or unmix.", "cells": 6, "density": {"method": "The volume that VASP's r²SCAN+rVV10 gave after the learned potential's quench.", "known_error": "It was 4% from the measured density (root mean square) in 45 oxide glasses and dense films.", "g_per_cm3": 3.97}, "thermal_conductivity": {"method": "Calculated by the harmonic theory of Allen and Feldman, in r²SCAN+rVV10 without spin, by our plane-wave PAW DFT code. That relaxed each cell's atoms again at its volume, to 0.003 eV/Å, and found its force constants by perturbation theory, at 500 eV and Γ. They were interpolated to 4×4×4 wavevectors, with the long-ranged forces of the Born charges. A mode's diffusivity sums its couplings to the others by the heat flux, and we gave that sum's delta function a Gaussian's standard deviation of 1.1 to 1.3 meV, which is four spacings of the lower half of the modes. The modes have Bose–Einstein statistics, and the structure is frozen at every temperature. Anharmonicity, the long free paths of sound waves, any electrons' heat and a film's interfaces are left out.", "known_error": "It usually reads low, and it failed its check on films. For about 55 bulk oxide glasses at room temperature, it gave a median 0.8 of the measured value, and 0.65 to 1.1 for eight in ten. About a quarter of those were measured as diffusivities, which we multiplied by our own heat capacities. For 19 oxide and nitride films the median was 0.8 too, but that range was 0.5 to 1.6, and it predicted the changes between one laboratory's films no better than assuming none. In–Zn and In–Ga–Zn oxides read 0.45 to 0.75, and no oxide of Hf or Zr could be checked. Other temperatures are nearly unchecked, and the cold values can be much lower still, as Si₃N₄'s was at 100 K.", "numerical_tests": "In tests on three to fourteen oxide cells each, other k-points, a higher cutoff or HSE06 moved the value at 300 K by under 2%. Twice the atoms moved Al₂O₃'s by 2%, and SiO₂'s by −1 ± 8%. VASP's force constants, with our own sum, agreed within 3% in two cells.", "cautions": ["Some of these results are doubtful; see the notes after them."], "at_300_k_w_per_m_k": 0.746, "its_standard_error_over_the_cells": 0.008, "by_cell_at_300_k_w_per_m_k": {"1": 0.742, "2": 0.745, "3": 0.745, "4": 0.73, "5": 0.733, "6": 0.782}, "thermal_diffusivity_at_300_k_mm2_per_s": 0.318, "by_temperature_w_per_m_k": {"100 K": 0.413, "150 K": 0.551, "200 K": 0.641, "250 K": 0.702, "300 K": 0.746, "400 K": 0.802, "500 K": 0.835, "600 K": 0.855}, "notes_on_the_results": {"cautions": ["In cell 4, some interpolated modes away from Γ are imaginary, and are left out."]}}, "minimum_thermal_conductivity": {"method": "Cahill and Pohl's formula, for comparison, with the speeds of sound from Voigt's averages of VASP's r²SCAN+rVV10 elastic constants. For those a learned potential proposed how the ions follow a strain.", "known_error": "For about 75 oxides and nitrides, the value at 300 K was a median 1.0 times the measured one, and 0.7 to 1.6 for eight in ten. Such cells' Young's moduli average about a fifth under the measured ones, so the speeds are probably a tenth low.", "longitudinal_and_transverse_speeds_km_per_s": [4.41, 2.52], "at_300_k_w_per_m_k": 0.89, "at_high_temperature_w_per_m_k": 0.98}, "thermodynamics": {"method": "Our harmonic sums over the same r²SCAN+rVV10 modes of our DFT code, at constant volume.", "known_error": "They weren't checked against measurements. They leave out anharmonicity, expansion, the glass transition and the configurational entropy.", "heat_capacity_j_per_g_k": {"100 K": 0.238, "150 K": 0.36, "200 K": 0.457, "250 K": 0.533, "300 K": 0.592, "400 K": 0.672, "500 K": 0.72, "600 K": 0.75}, "vibrational_entropy_at_300_k_j_per_k_and_mole_of_atoms": 18.2, "zero_point_energy_mev_per_atom": 77.5}, "vibrations": {"method": "Our sums over the same harmonic r²SCAN+rVV10 modes and Allen–Feldman diffusivities of our DFT code, with the cells pooled. A participation ratio is 1 where all atoms share a mode's energy equally.", "known_error": "They weren't checked against measurements. In four cells of various glasses, VASP's wavenumbers agreed within about 5 cm⁻¹ (root mean square). So small a cell describes the lowest band poorly, and overstates a localised mode's participation ratio.", "columns": ["per cent of the modes", "their mean diffusivity in mm²/s", "per cent of the conductivity at 300 K", "their mean participation ratio at Γ", "per cent of the infrared intensity at Γ, by the Born charges of every cell"], "by_wavenumber_per_cm": {"0 to 100": [8.1, 0.629, 22.4, 0.38, 0.6], "100 to 200": [16.1, 0.418, 28.5, 0.42, 3.2], "200 to 300": [18.0, 0.345, 24.4, 0.44, 10.3], "300 to 400": [12.9, 0.25, 11.5, 0.37, 10.3], "400 to 500": [9.2, 0.148, 4.2, 0.21, 10.9], "500 to 600": [11.4, 0.145, 4.3, 0.22, 12.9], "600 to 700": [4.9, 0.099, 1.1, 0.12, 7.9], "700 to 800": [6.6, 0.122, 1.3, 0.11, 24.5], "800 to 900": [8.7, 0.164, 1.8, 0.15, 14.8], "900 to 1000": [4.0, 0.107, 0.4, 0.07, 4.5], "1000 to 1100": [0.1, 0.028, 0.0, 0.02, 0.1]}}, "dielectric_response": {"method": "Perturbation theory in r²SCAN+rVV10 by our DFT code, on a shifted 2×2×2 mesh, with the ions' part from the harmonic modes at Γ. One soft mode can dominate that part in a cell, so these are medians over every cell.", "known_error": "These weren't themselves checked against measurements. In 356 oxide cells both constants were a median 2% above those of a method in VASP, whose static constant erred by about 25% against measured oxides. That one was 1.6 to 1.8 times too high for five of nine films with much La or Zr, and only 0.4 to 0.6 of the four highest measured constants, those of Nb₂O₅, SrTa₂O₆, LaLuO₃ and a bismuth borate.", "electronic_dielectric_constant": 2.93, "static_dielectric_constant": 8.66, "mean_born_charges_e": {"Ge": 3.31, "Li": 1.1, "O": -1.71}}, "run_times": ["r²SCAN+rVV10 relaxation, perturbation theory with a field and Allen–Feldman sums in our DFT code, 6 runs (96 to 102 atoms): 472 to 709 s each on 16 vCPUs (AMD EPYC)."]}